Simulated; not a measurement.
{"formula": "Ag2S2O7", "space_group": "P-1", "property": "refractive index and optical absorption", "method": {"name": "r²SCAN by independent particles, moved to HSE06's gap, without excitons, local fields, phonons or spin–orbit coupling", "program": "dft", "known_error": "In our tests on 54 crystals with direct gaps over 1.2 eV, it missed the refractive index measured below the gap by 3% on average, while Abbe numbers were about a quarter too high, and absorption near the edge was often only half the measured."}, "notes": ["The remaining notes are on the crystal's structure and ground state.", "A crystal with this formula and space group has been made, but this one began from another, predicted structure, and needn't have the same arrangement of atoms.", "r²SCAN puts Cu's and Ag's filled d levels too high, so such a compound's gap is typically 0.8 to 1.5 eV too narrow, and can close."], "values": {"refractive_index_at_long_wavelengths": 1.72, "electronic_permittivity": 2.94, "refractive_index_at_589_nm": 1.73, "refractive_index_at_589_nm_by_polarisation": {"at 30° from c": 1.73, "at 28° from a": 1.73, "at 35° from b": 1.74}, "birefringence_at_long_wavelengths": 0.014, "birefringence_at_589_nm": 0.014, "abbe_number": 60, "onset_of_direct_absorption_at_1_per_μm_eV": 5.31, "onset_above_band_gap_eV": 1.1, "onset_of_direct_absorption_at_10_per_μm_eV": 7.26, "direct_absorption_at_589_nm_per_μm": 0, "efficiency_of_an_ideal_solar_cell_0.5_μm_thick_by_direct_absorption_percent": 0.0}, "structure": {"cell": {"a": 6.909, "b": 6.994, "c": 6.954, "alpha": 83.54, "beta": 61.82, "gamma": 84.84}, "sites": [["Ag", "2i", 0.1288, 0.1788, 0.2358], ["Ag", "2i", 0.2657, 0.3603, 0.6991], ["S", "2i", 0.2355, 0.6666, 0.2477], ["S", "2i", 0.3606, 0.8484, 0.8064], ["O", "2i", 0.1061, 0.5267, 0.222], ["O", "2i", 0.1028, 0.8354, 0.3484], ["O", "2i", 0.2119, 0.7239, 0.7922], ["O", "2i", 0.2635, 0.0359, 0.8821], ["O", "2i", 0.3766, 0.5826, 0.3388], ["O", "2i", 0.418, 0.7402, 0.0024], ["O", "2i", 0.4191, 0.1485, 0.3744]], "relaxed_in": "r²SCAN", "starting_structure": "a calculated one from the Alexandria database"}, "ground_state": {"method": "r²SCAN", "program": "dft", "energy_above_hull_meV_per_atom": 0, "magnetic_order": "none"}, "notes_on_the_results": {"notes": ["Every transition is moved up by 1.49 eV, which makes the least direct gap 4.55 eV, as in HSE06. The band gap in HSE06 is 4.20 eV, and without phonons nothing is absorbed between the two.", "The transition across r²SCAN's least direct gap, at Γ, is forbidden or nearly so: its Kane energy 2|p|²/m is under 0.01 eV. No transition at that point up to 3.0 eV higher has a mean Kane energy of 1 eV.", "Direct absorption that is under 1 per μm, but can still matter in a thick piece, begins at the least direct gap of 4.55 eV.", "Some polarisation reaches 1 per μm at 5.13 eV, and at 5.46 eV all of them do, a spread of 0.33 eV. The first polarisation lies at 24° from b and the last at 52° from c, 88° apart.", "The onsets share the error of HSE06's gap. In our tests on crystals other than halides to which it gave 4 to 6 eV, HSE06 missed 14 measured band gaps by 0.4 eV on average, nearly always too narrow, and 28 edges of absorption by as much, either way."]}, "run_times": {"this_property": ["HSE06 single point with band energies (22 atoms, 36 k-points, bands at 6 k-points): 27 s on 16 vCPUs (AMD EPYC).", "r²SCAN single point with independent-particle optics (22 atoms, 60 k-points, 157 bands, k·p interpolation between the k-points): 33 s on 16 vCPUs (AMD EPYC).", "r²SCAN single point with independent-particle optics (22 atoms, 60 k-points, 1 k-point for the optics, 35 empty bands): 13 s on 16 vCPUs (AMD EPYC).", "Together these used 19 vCPU-minutes."]}}